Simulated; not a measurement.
{"formula": "Ga2Al4O8(O2)", "space_group": "Pnnm", "property": "elastic stiffness", "method": {"name": "r²SCAN, from the stresses under small strains with the atoms relaxed, at 0 K", "program": "dft", "known_error": "In our tests of r²SCAN on semiconductors and insulators without moments, the bulk modulus was typically 6% from the measured one (167 crystals), and the shear modulus 4%, mostly too high (57)."}, "notes": ["The remaining notes are on the crystal's structure and ground state.", "The gap in r²SCAN is typically 20 to 30% too narrow, by our tests."], "caution": "Some of these results are doubtful; see the notes after them.", "structure": {"cell": {"a": 7.838, "b": 8.345, "c": 5.875}, "sites": [["Ga", "4g", 0.1984, 0.2794, 0], ["Al", "4e", 0, 0, 0.2493], ["Al", "4g", 0.2073, 0.7004, 0], ["O", "4g", 0.006, 0.5869, 0], ["O", "4g", 0.1019, 0.8844, 0], ["O", "4g", 0.3821, 0.4057, 0], ["O", "8h", 0.1757, 0.1609, 0.2556]], "relaxed_in": "r²SCAN", "starting_structure": "a calculated one from the Alexandria database"}, "values": {"bulk_modulus_GPa": null, "shear_modulus_GPa": null, "young_modulus_GPa": null, "poisson_ratio": null, "elastically_stable": null, "elastic_constants_GPa": null, "density_g_per_cm3": 3.52}, "ground_state": {"method": "r²SCAN", "program": "dft", "energy_above_hull_meV_per_atom": 111, "magnetic_order": "none"}, "notes_on_the_results": {"notes": ["A strain of about 1% moves atoms by up to 0.19 Å, too far for the stresses to be taken as linear in it, so there are no reliable elastic constants. The crystal is very soft along that motion, or unstable. Atoms of the site O1, counting that element's sites in the structure's order, move furthest, one of them roughly along c, under the strain ε₂ = −1%, ε₅ = +1.5% (x along a and y in the plane of a and b).", "A linear fit to the stresses all the same gives, in GPa, C₁₁ = 230, C₁₂ = 99.5, C₁₃ = 117, C₂₂ = 248, C₂₃ = 109, C₃₃ = 287, C₄₄ = 48.2, C₅₅ = 36.9, C₆₆ = 73.2 (atoms relaxed under strains of about 1%, x along a and y in the plane of a and b). Hill's mean of those gives a bulk modulus of 156 GPa and a shear modulus of 58.5 GPa. These numbers may be far off, and don't count as results."]}, "run_times": {"this_property": ["r²SCAN relaxation in a fixed cell for the elastic constants, 6 runs (32 atoms, 48 k-points): from 23 s (7 steps) to 33 s (8 steps) on 16 vCPUs (AMD EPYC), summing to 2.7 min."]}}